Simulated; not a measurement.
{"formula": "Ca2RhIrSi2", "space_group": "Ibam", "property": "optical response and colour of a metal", "method": {"name": "r²SCAN", "program": "dft", "known_error": "In our tests on 21 metals, its reflectance near 633 nm missed the measured one by 4 percentage points in the median, but by 19 to 28 in copper, TiN and AuAl₂, and in an earlier test by 38 in VN."}, "notes": ["The spectrum is that of independent particles, without local fields or spin–orbit coupling. The free electrons' damping isn't calculated, but taken as 0.1 eV. The transitions between bands are smeared by 0.1 eV, and their lifetimes, which would smooth peaks and dips, are left out.", "A reflectance is a flat surface's at normal incidence, and the colour is that of its mirror reflection in daylight. They and ε are means over polarisations. The film is free-standing and has that mean ε, and the sunlight is AM1.5G. The sphere is far smaller than the wavelength, and a value for a range is a mean over photon energy. The dip is the lowest clear local minimum from 390 to 750 nm, and its place is only rough.", "The lowest plasmon is taken as the first energy at which ε₁ rises through zero with an ε₂ under 2, or under 5 if that zero is sharp. The strongest peak of energy loss can lie far higher. Over 8 eV ε₁ often grazes zero, so the plasmon can be many eV wide, and another zero could have counted. Its energy hasn't been tested against measurement."], "structure": {"cell": {"a": 5.814, "b": 13.91, "c": 5.813}, "sites": [["Ca", "8j", 0.2473, 0.1652, 0], ["Rh", "4a", 0, 0, 0.25], ["Ir", "4b", 0.5, 0, 0.25], ["Si", "8j", 0.2477, 0.408, 0]], "relaxed_in": "r²SCAN", "starting_structure": "a calculated one from the Alexandria database"}, "values": {"unscreened_plasma_energy_of_free_electrons_eV": 3.2, "least_unscreened_plasma_energy_over_polarisations_eV": 3.05, "polarisation_of_plasmon_and_onset": "none, as they are those of the mean ε", "lowest_plasmon_eV": 16.61, "interband_onset_eV": null, "reflectance_percent": {"450 nm": 37, "550 nm": 50, "633 nm": 50, "650 nm": 50}, "permittivity_at_633_nm": {"ε1": 1.1, "ε2": 13}, "dip_in_reflectance": {"wavelength_nm": 410, "reflectance_percent": 31}, "interband_ε2": {"0.5 eV": 13, "0.75 eV": 10, "1 eV": 15, "1.25 eV": 25, "1.5 eV": 20, "2 eV": 13, "3 eV": 7.5, "5 eV": 5.6}, "colour_CIELAB": {"L*": 76, "a*": -4, "b*": 12, "C*": 13}, "sunlight_absorbed_by_an_opaque_piece_percent": 51, "daylight_through_a_10_nm_film_percent": 32, "width_of_hyperbolic_range_eV": 0.0, "absorption_of_a_small_sphere_in_water_um2_per_um3": {"400 to 700 nm": 23, "700 to 1350 nm": 6.1}, "mean_interband_ε2_from_800_to_2500_nm": 16}, "ground_state": {"method": "r²SCAN", "program": "dft", "energy_above_hull_meV_per_atom": 25, "magnetic_order": "none"}, "notes_on_the_results": {"notes": ["The free electrons' plasma energy is 3.20 eV (3.1 along a, 3.3 along b and 3.2 along c). The mean ε₁ first rises through zero at 0.76 eV, but with an ε₂ of 13 that is too damped to count as a plasmon. The lowest zero that is sharp, or has little loss, is the plasmon at 16.61 eV.", "Up to 8 eV, the mean ε₂ of the transitions between bands has local peaks of 27 at 1.3 eV and 10 at 3.4 eV. It is already over 1 at 0.3 eV, the lowest energy that is looked at, so no onset is given. A clear window, in which it stays under 1 just above the plasmon, is looked for only where the plasmon lies under 5 eV.", "At 633 nm, by axis, ε is 5.1 + 15i along a, −7.4 + 11i along b and 5.7 + 14i along c. Depending on the polarisation, it reflects 44% along a, 61% along b and 43% along c, a contrast of 18 points.", "Between 0.5 and 5 eV, a small sphere of it in water absorbs with its most prominent peak at 2.73 eV, where its cross-section for each volume is 32 μm² per μm³ and ε is −0.08 + 4.8i for the polarisation that absorbs most. By 5 eV that cross-section has risen further, to 62. The sphere's plasmon needs ε₁ near −3.5 and a small ε₂.", "From 3.37 eV to 5.33 eV, ε₁ is negative for one polarisation and positive for another, and that is the widest of several such stretches. But to count as hyperbolic it has to be larger in size than ε₂ in both, and no such range is 0.05 eV wide. Within that stretch it comes nearest at 3.60 eV, where ε is −3.0 + 9.5i along a, 4.2 + 3.8i along b and −2.6 + 11i along c."]}, "run_times": {"this_property": ["r²SCAN single point with independent-particle optics (12 atoms, 256 k-points, 171 bands, k·p interpolation between the k-points): 4.0 min on 4 vCPUs (AMD EPYC)."]}}